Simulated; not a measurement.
{"formula": "CsNaOs2O8", "space_group": "P-3m1", "property": "Bader charges", "method": {"name": "r²SCAN, with Bader's analysis of the density", "program": "our DFT code", "known_error": "In our tests on over 100 crystals, our DFT code's and VASP's mean charges of an element differed by 0.01 e in the median, and by about 0.3 e at most, in perchlorates, where our DFT code's match a calculation with all the electrons."}, "notes": ["A Bader charge is not an oxidation state: in a salt it's usually smaller, and in an alloy it also counts how the atoms share the space.", "Our own script averages the atoms' charges, and gives any maximum of the density on a bond between two like atoms of a non-metal or metalloid to those atoms.", "The values leave out spin–orbit coupling.", "The remaining notes are on the crystal's structure and ground state.", "The magnetic orders were compared without spin–orbit coupling, which is strong on Os, and can change which is lowest.", "r²SCAN can choose the wrong magnetic order, or give one to a crystal that really has none."], "caution": "The crystal's structure or ground state is in some doubt; see the notes after the results.", "structure": {"cell": {"a": 6.025, "c": 8.108}, "sites": [["Cs", "1a", 0, 0, 0], ["Na", "1b", 0, 0, 0.5], ["Os", "2d", "1/3", "2/3", 0.2513], ["O", "2d", "1/3", "2/3", 0.0362], ["O", "6i", 0.175, 0.825, 0.3182]], "relaxed_in": "r²SCAN", "starting_structure": "a calculated one from the Alexandria database"}, "values": {"mean_charges_e": {"Cs": 0.92, "Na": 0.91, "Os": 2.59, "O": -0.88}, "mean_basin_volumes_Å3": {"Cs": 35.5, "Na": 8.3, "Os": 14.0, "O": 19.6}}, "ground_state": {"method": "r²SCAN", "program": "our DFT code", "energy_above_hull_meV_per_atom": 35, "magnetic_order": "antiferromagnetic", "kind_of_order_is_decided_in_this_method": false}, "notes_on_the_results": {"notes": ["The basins leave out 10% of the cell, where the density is under 0.001 electrons per bohr³.", "The remaining notes are on the crystal's structure and ground state.", "The magnetic order is undecided, since the lowest states are too close to rank with confidence.", "In its magnetic order, a distortion strains the crystal by up to 1.0% and shifts atoms by up to 0.08 Å, which is averaged out in the structure that is given.", "Without a U, the gap in r²SCAN of a compound with moments on an open d shell can be several times too narrow."]}, "run_times": {"this_property": ["Our DFT code, r²SCAN single point with Bader charges (24 atoms, 144 k-points, spin-polarised): 94 s on 16 vCPUs (Intel Xeon)."]}}